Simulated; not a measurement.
{"series": "Exchange of hydroxide, oxide or water for H₄SiO₄, to give Zr(IV) with n × silicate, at a net charge of 0", "what_changes": "the number of ligands, n", "about": "These values are gathered from the members' own records, and the series may have further members that aren't given here. A pair of members is compared in the methods that have both. The methods disagree on it if two put it in opposite orders, each by more than any stated margin, and it's otherwise too close to tell if one is within that margin. Signs are counted likewise. A percentage is null where the mean size is within the margin. Agreement between methods doesn't show that they're right.", "quantities": [{"quantity": "log₁₀ K of exchange, with 12 outer waters", "methods_and_checks": ["Single points in def2-TZVPD and SMD water, with any CCSD(T) in a local approximation (DLPNO) and near its basis limit, on B3LYP-D4's structures and vibrations of the lowest forms that a learned potential proposed, at 25 °C. Any CCSD(T) has ωB97M-V's outer waters. All methods share their arrangements, which scatter by about 6 kJ/mol a solute, so small differences between members may be chance. We found too few measured constants of this sort to check it. As a rough guide, this is the check of our binding constants. Against 553 binding constants that were measured, or follow from measured constants, ωB97M-V's values with 12 outer waters were 2.5 powers of ten off on average (50% of their mean size), with a mean error of +1.8."], "members": [{"member": "n = 1", "note": "[Zr(OH)₄(H₂O)₂] + H₄SiO₄ ⇌ [Zr(H₃SiO₄)(OH)₃(H₂O)₂] + H₂O.", "ωB97M-V": 4.9, "PBE0-D3(BJ)": 5.0, "r²SCAN-D4": 3.8, "CCSD(T)": 5.2}, {"member": "n = 2", "note": "[Zr(H₃SiO₄)(OH)₃(H₂O)₂] + H₄SiO₄ ⇌ [Zr(H₃SiO₄)₂(OH)₂(H₂O)₃].", "ωB97M-V": 1.5, "PBE0-D3(BJ)": -1.6, "r²SCAN-D4": -1.3}], "agreement": {"margin": 0.5, "all methods": {"on_each_member's_sign": {"agree": 1, "disagree": 1}, "on_each_pair's_order": {"agree": 1, "disagree": 0}}, "PBE0-D3(BJ) against ωB97M-V": {"on_each_member's_sign": {"agree": 1, "disagree": 1}, "on_each_pair's_order": {"agree": 1, "disagree": 0}, "mean_difference": -1.5, "mean_absolute_difference_as_percent_of_the_mean_size": 50.0, "mean_absolute_difference_in_changes_between_members_as_percent_of_their_mean_size": 94.1}, "r²SCAN-D4 against ωB97M-V": {"on_each_member's_sign": {"agree": 1, "disagree": 1}, "on_each_pair's_order": {"agree": 1, "disagree": 0}, "mean_difference": -1.95, "mean_absolute_difference_as_percent_of_the_mean_size": 60.9, "mean_absolute_difference_in_changes_between_members_as_percent_of_their_mean_size": 50.0}}}, {"quantity": "log₁₀ K of exchange, with no outer waters", "methods_and_checks": ["Single points in def2-TZVPD and SMD water, with any CCSD(T) in a local approximation (DLPNO) and near its basis limit, on B3LYP-D4's structures and vibrations of the lowest forms that a learned potential proposed, at 25 °C. Each species' form was chosen by ωB97M-V, allowing for outer waters, and so needn't be its lowest without them, or in another method. We found too few measured constants of this sort to check it. As a rough guide, this is the check of our binding constants. Against 553 binding constants that were measured, or follow from measured constants, ωB97M-V's values with no outer waters were 9.3 powers of ten off on average (185% of their mean size), with a mean error of +9.3."], "members": [{"member": "n = 1", "note": "[Zr(OH)₄(H₂O)₂] + H₄SiO₄ ⇌ [Zr(H₃SiO₄)(OH)₃(H₂O)₂] + H₂O.", "ωB97M-V": 4.4, "PBE0-D3(BJ)": 4.7, "r²SCAN-D4": 4.4, "LC-ωPBE-D3(BJ)": 4.9, "CCSD(T)": 4.7}, {"member": "n = 2", "note": "[Zr(H₃SiO₄)(OH)₃(H₂O)₂] + H₄SiO₄ ⇌ [Zr(H₃SiO₄)₂(OH)₂(H₂O)₃].", "ωB97M-V": -0.4, "PBE0-D3(BJ)": -0.8, "r²SCAN-D4": 0.1, "LC-ωPBE-D3(BJ)": -0.8}], "agreement": {"margin": 0.5, "all methods": {"on_each_member's_sign": {"agree": 1, "disagree": 0, "too_close_to_tell": 1}, "on_each_pair's_order": {"agree": 1, "disagree": 0}}, "PBE0-D3(BJ) against ωB97M-V": {"on_each_member's_sign": {"agree": 1, "disagree": 0, "too_close_to_tell": 1}, "on_each_pair's_order": {"agree": 1, "disagree": 0}, "mean_difference": -0.05, "mean_absolute_difference_as_percent_of_the_mean_size": 14.6, "mean_absolute_difference_in_changes_between_members_as_percent_of_their_mean_size": 14.6}, "r²SCAN-D4 against ωB97M-V": {"on_each_member's_sign": {"agree": 1, "disagree": 0, "too_close_to_tell": 1}, "on_each_pair's_order": {"agree": 1, "disagree": 0}, "mean_difference": 0.25, "mean_absolute_difference_as_percent_of_the_mean_size": 10.4, "mean_absolute_difference_in_changes_between_members_as_percent_of_their_mean_size": 10.4}, "LC-ωPBE-D3(BJ) against ωB97M-V": {"on_each_member's_sign": {"agree": 1, "disagree": 0, "too_close_to_tell": 1}, "on_each_pair's_order": {"agree": 1, "disagree": 0}, "mean_difference": 0.05, "mean_absolute_difference_as_percent_of_the_mean_size": 18.7, "mean_absolute_difference_in_changes_between_members_as_percent_of_their_mean_size": 18.7}}}, {"quantity": "the product's shortest bond from the centre to that ligand, in Å", "methods_and_checks": ["B3LYP-D4 in C-PCM water, with no outer waters. Each species' form was chosen by ωB97M-V, allowing for outer waters, and so needn't be its lowest without them, or in another method."], "members": [{"member": "n = 1", "note": "In [Zr(H₃SiO₄)(OH)₃(H₂O)₂].", "B3LYP-D4": 2.064}, {"member": "n = 2", "note": "In [Zr(H₃SiO₄)₂(OH)₂(H₂O)₃].", "B3LYP-D4": 2.074}]}]}